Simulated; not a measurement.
{"material": "K(110) on SrO-ended SrTiO₃(001) (cubic perovskite structure)", "family": "metal films on oxides and halides", "design": {"metal": "K(110)", "substrate": "SrTiO3(001):SrO"}, "interface": "K(110) on SrO-ended SrTiO₃(001) (cubic perovskite structure)", "metal_structure": "bcc", "model": "A clean film on a clean face, at 0 K. It is strained to a common cell with at least six of its atoms to a layer, and never to a smaller one or a multiple of that, even where the two lattices match, so it usually meets the face at many different sites. The work of adhesion is the work to part them, or twice the metal's surface energy if that is less. The contact angle follows from it by the Young–Dupré equation.", "method": "r²SCAN+rVV10 with PAW at 450 eV, in the DFT code. The learned potential PET-MAD searched for the face's reconstruction and the film's placing, and DFT relaxed the lowest that it found, with the ceramic's lower half held and the film's outer layers rigid. There is no dipole correction. Each material's crystal and surface energy, and an insulator's band edges, were calculated once beforehand, and aren't among this design's timed runs.", "check_against_measurements": {"summary": "The work of adhesion was compared with published wetting, mostly read at second hand (Harding 1970, Ogino 1973, Li 1992, Gladkikh 2015, and others). Nearly all is of liquid drops, whose works were divided by 0.78, the median ratio of the liquids' measured tensions to the calculated surface energies. On 46 pairs, changes were 0.73 J/m² off, against 0.84 for predicting none, but changes of substrate alone were no better than predicting none, and Fe, Co and Ni on silica came out about 1 J/m² too low. So the least change is supported only for a change of metal. A single contact angle, fitted to all pairs, does better, at 0.60. Pairs that reacted in the laboratory were left out, though some are allowed here, such as Ti on MgO. The angle was not scored, and the height and the barrier are unchecked. Three pairs that were found later, on Y₂O₃ and BaTiO₃, were missed by 0.4 to 0.6 J/m², and leave those figures nearly as they are. Only 16 of the listed crystals were compared, so the rest are unchecked, as are films of Sb, Bi and compounds.", "properties": {"work of adhesion": {"bar": "missed, with an error in a change of 0.73 J/m² where at most 0.45 was allowed, and 73% of signs right where 80% were needed", "least_change_taken_as_resolved": "0.8 J/m²"}}, "failed": {"a work of adhesion's change between two substrates": "an error in a change of 0.68 J/m², against a bar of 0.45 and 0.60 for predicting no change"}}, "warnings": ["A barrier below about 1 eV may be no barrier at all, since r²SCAN's Fermi level stops near its own conduction edge, which lies up to 0.8 eV below HSE06's.", "There is no Hubbard U, and no spin unless the metal is a magnet, so electrons that pass to the oxide's cations are poorly described."], "caution": "Some of these results are doubtful; see the notes after them.", "work_of_adhesion_J_per_m2": 0.26, "work_to_part_J_per_m2": 0.31, "work_to_part_before_sides_relax_J_per_m2": 0.44, "work_to_part_by_PET_MAD_J_per_m2": 0.13, "given_back_as_sides_relax_J_per_m2": {"film": 0.08, "ceramic": 0.05}, "contact_angle_degrees": 0, "metal_surface_energy_J_per_m2": 0.13, "ceramic_surface_energy_mean_of_both_faces_J_per_m2": 1.43, "first_layer_above_highest_ceramic_atom_angstrom": 2.67, "first_layer_to_nearest_ceramic_atom": {"K–Sr": {"least_angstrom": 3.66, "mean_angstrom": 3.88, "film_atoms": 6, "film_atoms_near_the_least": 4, "near_means_within_angstrom": 0.35}, "K–O": {"least_angstrom": 2.69, "mean_angstrom": 2.7, "film_atoms": 6, "film_atoms_near_the_least": 6, "near_means_within_angstrom": 0.35}, "K–Ti": {"least_angstrom": 4.64, "mean_angstrom": 4.65, "film_atoms": 6, "film_atoms_near_the_least": 6, "near_means_within_angstrom": 0.35}}, "in_the_top_angstrom_of_a_cell_of_the_bare_face": "1 O and 1 Sr", "area_angstrom2": 121.5, "film_principal_strains": [0.0396, -0.0199], "angle_as_laid_between_film_shortest_in_plane_bond_and_face_shortest_repeat_degrees": 8.1, "k_mesh": [5, 1, 1], "electron_barrier_with_HSE06_edges_eV": 0.32, "ceramic_HSE06_gap_on_its_mesh_eV": 3.36, "barrier_range_over_the_middle_atoms_eV": 0.21, "barrier_definition": "The bulk's HSE06 conduction edge, lined up on the electrostatic potential at the slab's middle atoms, less the slab's r²SCAN+rVV10 Fermi level. The range is the span of those atoms' line-ups. That span is between single sites of a thin, relaxed slab, and isn't the mean's error. In 173 test designs the innermost atoms alone moved the mean by at most about 0.25 eV.", "bulk_HSE06_and_r2SCAN_edges_seconds_on_16_CPUs": 19, "structure_relaxed_by_PET_MAD": {"cell_angstrom": [[3.897, 3.897, 0.0], [-15.588, 15.588, 0.0], [0.0, 0.0, 34.702]], "elements": ["Sr", "Sr", "Sr", "Sr", "Sr", "Sr", "Sr", "Sr", "O", "O", "O", "O", "O", "O", "O", "O", "Ti", "Ti", "Ti", "Ti", "Ti", "Ti", "Ti", "Ti", "O", "O", "O", "O", "O", "O", "O", "O", "O", "O", "O", "O", "O", "O", "O", "O", "Sr", "Sr", "Sr", "Sr", "Sr", "Sr", "Sr", "Sr", "O", "O", "O", "O", "O", "O", "O", "O", "Ti", "Ti", "Ti", "Ti", "Ti", "Ti", "Ti", "Ti", "O", "O", "O", "O", "O", "O", "O", "O", "O", "O", "O", "O", "O", "O", "O", "O", "Sr", "Sr", "Sr", "Sr", "Sr", "Sr", "Sr", "Sr", "O", "O", "O", "O", "O", "O", "O", "O", "Ti", "Ti", "Ti", "Ti", "Ti", "Ti", "Ti", "Ti", "O", "O", "O", "O", "O", "O", "O", "O", "O", "O", "O", "O", "O", "O", "O", "O", "K", "K", "K", "K", "K", "K", "K", "K", "K", "K", "K", "K", "K", "K", "K", "K", "K", "K", "K", "K", "K", "K", "K", "K"], "positions_angstrom": [[-11.649, 11.647, 15.024], [-11.677, 15.573, 15.049], [-7.841, 7.842, 14.984], [-7.752, 11.65, 14.984], [-3.919, 3.918, 15.05], [-3.948, 7.843, 15.024], [-15.587, 15.586, 15.044], [-0.008, 3.903, 15.045], [-5.838, 13.633, 15.231], [-9.666, 13.566, 15.319], [-2.017, 9.814, 15.32], [-5.849, 9.746, 15.232], [1.944, 5.852, 15.328], [-1.948, 5.848, 15.331], [-9.739, 17.535, 15.33], [1.958, 1.94, 15.328], [-9.75, 9.748, 13.309], [-9.734, 13.629, 13.338], [-5.865, 5.862, 13.337], [-5.849, 9.744, 13.309], [-1.959, 1.956, 13.359], [-1.964, 5.858, 13.364], [-13.636, 13.633, 13.363], [-13.64, 17.535, 13.358], [-7.792, 13.635, 13.293], [-11.68, 13.634, 13.368], [-3.898, 9.746, 13.292], [-7.793, 9.743, 13.279], [-0.004, 5.852, 13.348], [-3.905, 5.853, 13.367], [-11.685, 17.531, 13.346], [0.002, 1.949, 13.348], [-9.739, 11.689, 13.294], [-9.736, 15.579, 13.369], [-5.85, 7.796, 13.292], [-5.846, 11.691, 13.28], [-1.954, 3.902, 13.349], [-1.955, 7.804, 13.368], [-13.634, 15.583, 13.346], [1.949, 3.897, 13.348], [-11.694, 11.692, 11.263], [-11.694, 15.589, 11.279], [-7.799, 7.797, 11.251], [-7.794, 11.69, 11.252], [-3.9, 3.898, 11.278], [-3.899, 7.795, 11.263], [-0.002, 0.001, 11.283], [-0.003, 3.898, 11.283], [-9.746, 9.746, 11.34], [-9.757, 13.654, 11.37], [-5.83, 5.83, 11.37], [-5.84, 9.737, 11.34], [-1.948, 1.949, 11.378], [-1.956, 5.853, 11.382], [-13.63, 13.63, 11.382], [1.95, 1.948, 11.378], [-9.743, 9.743, 9.406], [-9.743, 13.64, 9.406], [-5.846, 5.846, 9.406], [-5.846, 9.743, 9.406], [-1.949, 1.949, 9.406], [-1.949, 5.846, 9.406], [-13.64, 13.64, 9.406], [1.948, 1.949, 9.406], [-7.794, 13.64, 9.406], [-11.691, 13.64, 9.406], [-3.897, 9.743, 9.406], [-7.794, 9.743, 9.406], [-0.0, 5.846, 9.406], [-3.897, 5.846, 9.406], [-11.691, 17.537, 9.406], [0.0, 1.949, 9.406], [-9.743, 11.691, 9.406], [-9.743, 15.588, 9.406], [-5.846, 7.794, 9.406], [-5.846, 11.691, 9.406], [-1.949, 3.897, 9.406], [-1.949, 7.794, 9.406], [-13.64, 15.588, 9.406], [1.948, 3.897, 9.406], [-11.678, 11.706, 7.338], [-11.678, 15.603, 7.338], [-7.781, 7.809, 7.338], [-7.781, 11.706, 7.338], [-3.884, 3.912, 7.338], [-3.884, 7.809, 7.338], [0.014, 0.015, 7.338], [0.014, 3.912, 7.338], [-5.857, 13.63, 7.431], [-9.754, 13.63, 7.431], [-1.96, 9.734, 7.431], [-5.857, 9.734, 7.431], [1.937, 5.836, 7.431], [-1.96, 5.836, 7.431], [-9.754, 17.528, 7.431], [1.937, 1.939, 7.431], [-9.695, 9.791, 5.595], [-9.695, 13.688, 5.595], [-5.798, 5.894, 5.595], [-5.798, 9.791, 5.595], [-1.901, 1.997, 5.595], [-1.901, 5.894, 5.595], [-13.592, 13.688, 5.595], [1.996, 1.997, 5.595], [-7.84, 13.602, 5.501], [-11.737, 13.602, 5.501], [-3.943, 9.705, 5.501], [-7.84, 9.705, 5.501], [-0.046, 5.808, 5.501], [-3.943, 5.808, 5.501], [-11.737, 17.499, 5.501], [-0.046, 1.911, 5.501], [-9.785, 11.651, 5.5], [-9.785, 15.548, 5.5], [-5.888, 7.754, 5.5], [-5.888, 11.651, 5.5], [-1.991, 3.857, 5.5], [-1.991, 7.754, 5.5], [-13.682, 15.548, 5.5], [1.906, 3.857, 5.5], [-13.706, 21.492, 18.074], [-9.693, 21.376, 18.07], [-18.029, 25.812, 18.003], [-13.839, 25.521, 18.043], [-25.148, 32.934, 18.042], [-20.957, 32.635, 17.983], [-11.948, 23.633, 21.784], [-11.44, 19.231, 21.787], [-17.196, 28.866, 21.556], [-16.427, 24.209, 21.785], [-22.556, 34.246, 21.778], [-21.798, 29.576, 21.534], [-13.989, 21.758, 25.453], [-9.442, 21.109, 25.453], [-19.185, 26.955, 25.453], [-14.638, 26.305, 25.453], [-24.381, 32.151, 25.453], [-19.834, 31.501, 25.453], [-12.04, 23.707, 29.202], [-11.391, 19.161, 29.202], [-17.236, 28.903, 29.202], [-16.587, 24.357, 29.202], [-22.432, 34.099, 29.202], [-21.783, 29.553, 29.202]]}, "structure_relaxed_by_DFT": {"cell_angstrom": [[3.897, 3.897, 0.0], [-15.588, 15.588, 0.0], [0.0, 0.0, 34.702]], "elements": ["Sr", "Sr", "Sr", "Sr", "Sr", "Sr", "Sr", "Sr", "O", "O", "O", "O", "O", "O", "O", "O", "Ti", "Ti", "Ti", "Ti", "Ti", "Ti", "Ti", "Ti", "O", "O", "O", "O", "O", "O", "O", "O", "O", "O", "O", "O", "O", "O", "O", "O", "Sr", "Sr", "Sr", "Sr", "Sr", "Sr", "Sr", "Sr", "O", "O", "O", "O", "O", "O", "O", "O", "Ti", "Ti", "Ti", "Ti", "Ti", "Ti", "Ti", "Ti", "O", "O", "O", "O", "O", "O", "O", "O", "O", "O", "O", "O", "O", "O", "O", "O", "Sr", "Sr", "Sr", "Sr", "Sr", "Sr", "Sr", "Sr", "O", "O", "O", "O", "O", "O", "O", "O", "Ti", "Ti", "Ti", "Ti", "Ti", "Ti", "Ti", "Ti", "O", "O", "O", "O", "O", "O", "O", "O", "O", "O", "O", "O", "O", "O", "O", "O", "K", "K", "K", "K", "K", "K", "K", "K", "K", "K", "K", "K", "K", "K", "K", "K", "K", "K", "K", "K", "K", "K", "K", "K"], "positions_angstrom": [[-11.647, 11.647, 15.004], [-11.674, 15.571, 15.021], [-7.837, 7.84, 14.978], [-7.747, 11.647, 14.979], [-3.912, 3.912, 15.021], [-3.939, 7.837, 15.003], [-15.582, 15.581, 15.016], [-0.005, 3.902, 15.015], [-5.835, 13.628, 15.193], [-9.674, 13.569, 15.291], [-2.022, 9.814, 15.291], [-5.858, 9.754, 15.194], [1.939, 5.852, 15.297], [-1.957, 5.853, 15.3], [-9.736, 17.53, 15.3], [1.954, 1.941, 15.297], [-9.74, 9.742, 13.298], [-9.726, 13.624, 13.326], [-5.858, 5.859, 13.326], [-5.843, 9.742, 13.298], [-1.95, 1.951, 13.34], [-1.956, 5.854, 13.346], [-13.628, 13.628, 13.346], [-13.633, 17.531, 13.34], [-7.794, 13.636, 13.262], [-11.683, 13.633, 13.331], [-3.899, 9.747, 13.262], [-7.795, 9.744, 13.239], [-0.007, 5.851, 13.314], [-3.909, 5.853, 13.332], [-11.687, 17.531, 13.315], [-0.002, 1.949, 13.315], [-9.74, 11.691, 13.262], [-9.737, 15.578, 13.332], [-5.851, 7.795, 13.262], [-5.846, 11.692, 13.239], [-1.956, 3.903, 13.314], [-1.957, 7.805, 13.332], [-13.636, 15.583, 13.314], [1.947, 3.897, 13.315], [-11.689, 11.689, 11.266], [-11.688, 15.585, 11.278], [-7.795, 7.796, 11.255], [-7.791, 11.689, 11.255], [-3.899, 3.899, 11.279], [-3.898, 7.795, 11.266], [0.002, -0.002, 11.28], [-0.001, 3.898, 11.28], [-9.751, 9.75, 11.31], [-9.757, 13.653, 11.339], [-5.833, 5.832, 11.339], [-5.84, 9.736, 11.309], [-1.951, 1.949, 11.347], [-1.958, 5.853, 11.35], [-13.634, 13.632, 11.351], [1.948, 1.947, 11.347], [-9.743, 9.743, 9.406], [-9.743, 13.64, 9.406], [-5.846, 5.846, 9.406], [-5.846, 9.743, 9.406], [-1.949, 1.949, 9.406], [-1.949, 5.846, 9.406], [-13.64, 13.64, 9.406], [1.948, 1.949, 9.406], [-7.794, 13.64, 9.406], [-11.691, 13.64, 9.406], [-3.897, 9.743, 9.406], [-7.794, 9.743, 9.406], [0.0, 5.846, 9.406], [-3.897, 5.846, 9.406], [-11.691, 17.537, 9.406], [0.0, 1.949, 9.406], [-9.743, 11.691, 9.406], [-9.743, 15.588, 9.406], [-5.846, 7.794, 9.406], [-5.846, 11.691, 9.406], [-1.949, 3.897, 9.406], [-1.949, 7.794, 9.406], [-13.64, 15.588, 9.406], [1.948, 3.897, 9.406], [-11.678, 11.706, 7.338], [-11.678, 15.603, 7.338], [-7.781, 7.809, 7.338], [-7.781, 11.706, 7.338], [-3.884, 3.912, 7.338], [-3.884, 7.809, 7.338], [0.014, 0.015, 7.338], [0.014, 3.912, 7.338], [-5.857, 13.63, 7.431], [-9.754, 13.63, 7.431], [-1.96, 9.734, 7.431], [-5.857, 9.734, 7.431], [1.937, 5.836, 7.431], [-1.96, 5.836, 7.431], [-9.754, 17.528, 7.431], [1.937, 1.939, 7.431], [-9.695, 9.791, 5.595], [-9.695, 13.688, 5.595], [-5.798, 5.894, 5.595], [-5.798, 9.791, 5.595], [-1.901, 1.997, 5.595], [-1.901, 5.894, 5.595], [-13.592, 13.688, 5.595], [1.996, 1.997, 5.595], [-7.84, 13.602, 5.501], [-11.737, 13.602, 5.501], [-3.943, 9.705, 5.501], [-7.84, 9.705, 5.501], [-0.046, 5.808, 5.501], [-3.943, 5.808, 5.501], [-11.737, 17.499, 5.501], [-0.046, 1.911, 5.501], [-9.785, 11.651, 5.5], [-9.785, 15.548, 5.5], [-5.888, 7.754, 5.5], [-5.888, 11.651, 5.5], [-1.991, 3.857, 5.5], [-1.991, 7.754, 5.5], [-13.682, 15.548, 5.5], [1.906, 3.857, 5.5], [-13.683, 21.472, 17.993], [-9.702, 21.388, 17.996], [-17.998, 25.786, 17.926], [-13.796, 25.484, 17.982], [-25.175, 32.965, 17.983], [-20.975, 32.66, 17.937], [-11.948, 23.626, 21.763], [-11.448, 19.23, 21.764], [-17.195, 28.873, 21.437], [-16.441, 24.221, 21.739], [-22.549, 34.229, 21.74], [-21.799, 29.581, 21.44], [-13.986, 21.759, 25.439], [-9.44, 21.11, 25.439], [-19.182, 26.955, 25.439], [-14.636, 26.306, 25.439], [-24.379, 32.151, 25.439], [-19.832, 31.502, 25.439], [-12.038, 23.708, 29.188], [-11.388, 19.161, 29.188], [-17.234, 28.904, 29.188], [-16.584, 24.357, 29.188], [-22.43, 34.1, 29.188], [-21.781, 29.553, 29.188]]}, "work_of_adhesion_is_capped": "The calculated work to part is larger than the metal's own work of cohesion, so the work of adhesion is the latter. The work to part is the interface's, and a margin of under about 0.1 J/m² doesn't settle which would break first.", "notes_on_the_results": {"warnings": ["The first layer's atoms have moved sideways against one another by 1.2 Å in rms, so that layer has turned or rearranged under the rest of the film, and the results are for that structure. In PET-MAD this placing takes 0.13 J/m² to part, against a median of 0.13 for all 16."]}, "run_times": ["search of a film's placings with PET-MAD (144 atoms): 165 s on 16 vCPUs (AMD EPYC).", "r²SCAN+rVV10 relaxation of a slab, 5 runs (24 to 144 atoms): 57 to 399 s each on 16 vCPUs (AMD EPYC, Intel Xeon).", "r²SCAN+rVV10 levels of a slab (144 atoms): 77 s on 16 vCPUs (AMD EPYC)."]}